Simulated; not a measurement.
{"material": "amorphous Ga₀.₆Nb₀.₄O₁.₉ on 4H-SiC", "family": "amorphous insulators on GaN and silicon carbide", "design": {"channel": "4H-SiC", "host": "Ga", "guest": "Nb", "share": 0.4, "nitrogen": 0}, "what": "one cell of amorphous Ga₀.₆Nb₀.₄O₁.₉", "formula": "Ga23Nb15O72", "method": "Quenched from the melt with the learned potential PET-MAD, which also gave the vibrations, and relaxed with its cell in r²SCAN (our DFT code). The gap with vibrations is from one snapshot, so its difference from the gap at rest is noisy. A gap is at Γ. It passes over one filled level for every 20 anions, and up to as many empty ones that are spread over fewer than ten atoms. The optical permittivity is from r²SCAN in VASP.", "check_against_measurements": {"summary": "Barriers for holes were compared with 18 photoemission values from three groups, mostly of simple oxides on GaN. A change of insulator within one group's values was 0.63 eV off, against 1.03 eV for predicting no change, but among the metal oxides alone it was hardly better than predicting no change. Barriers for electrons failed the same check (1.6 eV off, no better than no change), and oxynitrides, the interface's own dipole and the other properties are unchecked.", "properties": {"barrier for holes": {"bar": "missed, with an error in a change of 0.63 eV, where 0.5 was allowed and predicting no change gives 1.03", "least_change_taken_as_resolved": "0.65 eV"}}, "failed": {"barrier for electrons": "an error in a change of 1.63 eV, against a bar of 0.50 and 1.60 for predicting no change"}}, "known_limit": "Against 12 measured cases on GaN and SiC, ten of this method's conduction edges were within about 0.8 eV, as often high as low. MgO's was about 3 eV too low, and that of an oxide of Al and Ti 1.5 eV too high. So a change in the barrier for electrons between insulators was no better than predicting none.", "caveats": ["By our own rule, a cell is partly crystallised if its cations' strongest Bragg peak is over half a perfect crystal's. Glassy ones have 0.15 to 0.4 of it, and some lie between.", "The hybrid's gaps of these glasses can miss those of real films by about 2 eV either way. Silica's is 9.9 eV against a measured 8.9 (Afanas'ev and Stesmans, 2000), and MgO's barriers on GaN are 2.3 eV for holes and 0.1 for electrons, against a measured 1.2 and 2.8 (Supardan and colleagues, 2019)."], "quench_ps": 14.7, "partly_crystallised": false, "density_g_cm3": 3.972, "optical_permittivity_zz": 3.282, "gap_ev": {"r2scan": 3.46, "hse06": 4.549, "dielectric_dependent_pbe0": 5.843, "dielectric_dependent_pbe0_with_vibrations": 5.734}, "cations": {"Ga": {"anions_around": 4.217, "median_bond_angstrom": 1.859}, "Nb": {"anions_around": 5.467, "median_bond_angstrom": 1.951}}, "largest_force_left_ev_angstrom": 0.045, "structure_from_learned_potential": {"lattice_angstrom": [[12.099, 0.0, 0.0], [0.0, 12.099, 0.0], [0.0, 0.0, 12.099]], "sites_fractional": [["Ga", 0.2501, 0.1883, 0.4683], ["O", 0.8798, 0.4983, 0.3873], ["O", 0.2633, 0.9103, 0.7499], ["Nb", 0.6682, 0.7391, 0.4868], ["O", 0.0841, 0.4638, 0.2814], ["Nb", 0.4519, 0.5775, 0.6318], ["O", 0.7629, 0.7403, 0.7427], ["O", 0.0338, 0.6655, 0.417], ["O", 0.512, 0.8617, 0.7332], ["O", 0.5909, 0.7324, 0.9138], ["O", 0.6991, 0.5902, 0.4419], ["O", 0.3574, 0.7272, 0.8716], ["O", 0.7077, 0.2542, 0.1571], ["Nb", 0.0761, 0.3034, 0.251], ["O", 0.4414, 0.927, 0.2587], ["Ga", 0.6832, 0.4409, 0.4868], ["O", 0.2875, 0.0837, 0.5923], ["Nb", 0.4335, 0.0961, 0.2401], ["O", 0.3334, 0.4016, 0.9356], ["O", 0.1814, 0.497, 0.7506], ["Nb", 0.0263, 0.5151, 0.4155], ["O", 0.2902, 0.7246, 0.3296], ["O", 0.5866, 0.6834, 0.6144], ["Nb", 0.6921, 0.6914, 0.0344], ["O", 0.4424, 0.9353, 0.958], ["Ga", 0.0523, 0.2151, 0.6614], ["O", 0.3546, 0.4487, 0.6212], ["Ga", 0.9025, 0.4186, 0.6469], ["O", 0.5897, 0.7634, 0.3584], ["Nb", 0.3626, 0.5554, 0.9079], ["O", 0.6611, 0.6066, 0.1644], ["O", 0.025, 0.4596, 0.569], ["O", 0.5764, 0.1051, 0.3315], ["Ga", 0.3711, 0.8124, 0.7397], ["Ga", 0.3617, 0.3332, 0.3215], ["O", 0.1359, 0.0242, 0.9913], ["Ga", 0.3703, 0.1341, 0.707], ["Ga", 0.9245, 0.7627, 0.3813], ["O", 0.2035, 0.5655, 0.953], ["O", 0.8588, 0.0423, 0.4108], ["O", 0.3623, 0.1092, 0.102], ["O", 0.7302, 0.2022, 0.4064], ["Ga", 0.4249, 0.0857, 0.9645], ["O", 0.3538, 0.6913, 0.6438], ["O", 0.1835, 0.3591, 0.1226], ["Nb", 0.7071, 0.0294, 0.3872], ["Ga", 0.9055, 0.3785, 0.8699], ["O", 0.9928, 0.6775, 0.8194], ["O", 0.2166, 0.2882, 0.3433], ["O", 0.191, 0.9229, 0.2175], ["Ga", 0.6205, 0.7662, 0.7627], ["Ga", 0.8112, 0.9372, 0.121], ["O", 0.5768, 0.0695, 0.1269], ["Ga", 0.4553, 0.333, 0.5886], ["O", 0.8147, 0.7785, 0.4877], ["O", 0.9519, 0.1549, 0.5603], ["Ga", 0.3121, 0.8401, 0.238], ["O", 0.8022, 0.362, 0.5479], ["O", 0.336, 0.7826, 0.1018], ["O", 0.7918, 0.8017, 0.0628], ["O", 0.7789, 0.6042, 0.9477], ["Nb", 0.1795, 0.3916, 0.9783], ["Ga", 0.849, 0.6413, 0.8133], ["O", 0.8396, 0.6883, 0.2777], ["O", 0.9577, 0.3063, 0.7394], ["O", 0.1299, 0.0903, 0.4344], ["O", 0.3261, 0.1177, 0.8507], ["O", 0.567, 0.7967, 0.1055], ["Nb", 0.0105, 0.0085, 0.4677], ["Ga", 0.192, 0.4374, 0.6139], ["O", 0.2024, 0.52, 0.4746], ["O", 0.4786, 0.2273, 0.6885], ["O", 0.4774, 0.2642, 0.2472], ["O", 0.3322, 0.1068, 0.3448], ["O", 0.027, 0.4498, 0.9306], ["Ga", 0.8663, 0.2418, 0.4645], ["O", 0.1153, 0.1472, 0.2067], ["Ga", 0.8335, 0.336, 0.1046], ["Ga", 0.1738, 0.1166, 0.8816], ["O", 0.7145, 0.9377, 0.2496], ["Ga", 0.0894, 0.572, 0.8428], ["O", 0.4437, 0.6009, 0.0206], ["Ga", 0.5773, 0.8563, 0.2407], ["O", 0.0021, 0.8897, 0.3695], ["O", 0.3534, 0.4786, 0.2819], ["O", 0.3874, 0.2802, 0.4655], ["O", 0.1094, 0.0991, 0.7449], ["Nb", 0.4412, 0.7891, 0.9956], ["O", 0.808, 0.308, 0.9593], ["O", 0.6658, 0.4104, 0.3373], ["Nb", 0.0983, 0.0145, 0.1402], ["O", 0.1435, 0.2595, 0.9121], ["O", 0.0584, 0.9337, 0.5916], ["O", 0.1739, 0.2827, 0.5917], ["O", 0.4408, 0.5925, 0.4633], ["Nb", 0.3148, 0.5842, 0.3842], ["O", 0.8489, 0.4886, 0.7685], ["O", 0.5659, 0.4388, 0.5794], ["Ga", 0.631, 0.2653, 0.2958], ["O", 0.5536, 0.1616, 0.9304], ["O", 0.8316, 0.4699, 0.1701], ["Ga", 0.1802, 0.9875, 0.6599], ["O", 0.9683, 0.2868, 0.1419], ["O", 0.7708, 0.042, 0.0175], ["O", 0.6553, 0.9318, 0.4858], ["Nb", 0.6632, 0.1475, 0.0376], ["O", 0.4689, 0.552, 0.786], ["O", 0.952, 0.9701, 0.1532], ["Nb", 0.7636, 0.5543, 0.2741], ["O", 0.9785, 0.288, 0.3715]]}, "structure_after_r2scan": {"lattice_angstrom": [[11.769, -0.528, 0.244], [-0.528, 11.978, 0.31], [0.244, 0.31, 12.343]], "sites_fractional": [["Ga", 0.2498, 0.1943, 0.4749], ["O", 0.88, 0.4877, 0.3683], ["O", 0.3009, 0.9384, 0.7289], ["Nb", 0.6711, 0.7431, 0.4695], ["O", 0.1327, 0.4846, 0.2988], ["Nb", 0.4351, 0.5815, 0.6088], ["O", 0.749, 0.6931, 0.7268], ["O", 0.0337, 0.6525, 0.4242], ["O", 0.5308, 0.8491, 0.7207], ["O", 0.6019, 0.7613, 0.9117], ["O", 0.7057, 0.5915, 0.4327], ["O", 0.3612, 0.7416, 0.8699], ["O", 0.7165, 0.2515, 0.1681], ["Nb", 0.0986, 0.3126, 0.2547], ["O", 0.4341, 0.9211, 0.259], ["Ga", 0.6814, 0.4414, 0.4871], ["O", 0.2776, 0.0947, 0.5933], ["Nb", 0.4298, 0.0932, 0.2415], ["O", 0.3386, 0.412, 0.9241], ["O", 0.1503, 0.4718, 0.7576], ["Nb", 0.0223, 0.4986, 0.4225], ["O", 0.277, 0.7066, 0.309], ["O", 0.5768, 0.6851, 0.5889], ["Nb", 0.6821, 0.6959, 0.0345], ["O", 0.4564, 0.9629, 0.9426], ["Ga", 0.0344, 0.1982, 0.6682], ["O", 0.3495, 0.4368, 0.6457], ["Ga", 0.8801, 0.3984, 0.6595], ["O", 0.5895, 0.7558, 0.3456], ["Nb", 0.3821, 0.5714, 0.8991], ["O", 0.654, 0.6162, 0.1737], ["O", 0.0052, 0.4516, 0.5757], ["O", 0.5753, 0.0995, 0.3346], ["Ga", 0.381, 0.8128, 0.7284], ["Ga", 0.3885, 0.3366, 0.3273], ["O", 0.1331, 0.0287, 0.0003], ["Ga", 0.3744, 0.0964, 0.7103], ["Ga", 0.9397, 0.7564, 0.3801], ["O", 0.2109, 0.5687, 0.9364], ["O", 0.8667, 0.0382, 0.3967], ["O", 0.3562, 0.1093, 0.1063], ["O", 0.7436, 0.1968, 0.4003], ["Ga", 0.4242, 0.1085, 0.9679], ["O", 0.3387, 0.6878, 0.65], ["O", 0.1914, 0.3773, 0.1205], ["Nb", 0.7097, 0.0269, 0.3771], ["Ga", 0.9106, 0.3584, 0.8745], ["O", 0.9876, 0.6695, 0.8204], ["O", 0.2329, 0.2929, 0.3456], ["O", 0.1895, 0.9216, 0.2133], ["Ga", 0.6095, 0.7307, 0.7598], ["Ga", 0.8099, 0.9407, 0.1139], ["O", 0.5737, 0.0781, 0.1299], ["Ga", 0.4516, 0.3269, 0.6045], ["O", 0.8251, 0.7884, 0.4777], ["O", 0.9343, 0.1441, 0.5666], ["Ga", 0.303, 0.8321, 0.2219], ["O", 0.7879, 0.3513, 0.5512], ["O", 0.3364, 0.794, 0.0854], ["O", 0.7971, 0.8029, 0.0603], ["O", 0.7584, 0.6039, 0.9503], ["Nb", 0.1816, 0.3967, 0.9731], ["Ga", 0.8382, 0.6211, 0.8148], ["O", 0.855, 0.6938, 0.2726], ["O", 0.9387, 0.2831, 0.7478], ["O", 0.1196, 0.0998, 0.4392], ["O", 0.3253, 0.1282, 0.8541], ["O", 0.5663, 0.8098, 0.0991], ["Nb", 0.0026, 0.9995, 0.4733], ["Ga", 0.1805, 0.4277, 0.6237], ["O", 0.1964, 0.5077, 0.4889], ["O", 0.4859, 0.2039, 0.6797], ["O", 0.4863, 0.262, 0.2464], ["O", 0.3295, 0.1048, 0.3501], ["O", 0.0213, 0.4436, 0.9436], ["Ga", 0.8725, 0.2444, 0.4692], ["O", 0.1157, 0.1605, 0.2111], ["Ga", 0.8414, 0.3488, 0.1153], ["Ga", 0.1697, 0.1233, 0.8831], ["O", 0.7121, 0.9439, 0.2423], ["Ga", 0.085, 0.5693, 0.8427], ["O", 0.4619, 0.6093, 0.0116], ["Ga", 0.5692, 0.8561, 0.2351], ["O", 0.0246, 0.8904, 0.3755], ["O", 0.3801, 0.4817, 0.2786], ["O", 0.3949, 0.2886, 0.4729], ["O", 0.0996, 0.0887, 0.7563], ["Nb", 0.4526, 0.8153, 0.9818], ["O", 0.8119, 0.2935, 0.9809], ["O", 0.6585, 0.4064, 0.3439], ["Nb", 0.1027, 0.0224, 0.1477], ["O", 0.1319, 0.2589, 0.9222], ["O", 0.0479, 0.9288, 0.603], ["O", 0.159, 0.2771, 0.5942], ["O", 0.4075, 0.5901, 0.4617], ["Nb", 0.2861, 0.5622, 0.3599], ["O", 0.8428, 0.4653, 0.7836], ["O", 0.5602, 0.4475, 0.5818], ["Ga", 0.6376, 0.2593, 0.3017], ["O", 0.5635, 0.1904, 0.941], ["O", 0.8241, 0.4868, 0.1574], ["Ga", 0.1716, 0.9888, 0.6648], ["O", 0.9707, 0.313, 0.173], ["O", 0.7712, 0.0478, 0.0154], ["O", 0.6527, 0.9193, 0.4761], ["Nb", 0.6752, 0.1602, 0.0386], ["O", 0.4893, 0.5911, 0.7765], ["O", 0.951, 0.9726, 0.162], ["Nb", 0.7626, 0.5602, 0.2695], ["O", 0.0019, 0.312, 0.3901]]}, "run_times": ["r²SCAN and HSE06 on the channel's crystal in our DFT code (8 atoms): 8 s on 16 vCPUs (Intel Xeon).", "melt, quench and vibrations of the glass with PET-MAD, 6 runs (110 atoms): 2,118 to 2,703 s each on 4 vCPUs (AMD EPYC).", "r²SCAN relaxation of the glass in our DFT code, 6 runs (110 atoms): 186 to 774 s each on 16 vCPUs (AMD EPYC, Intel Xeon).", "levels of the glass in our DFT code, once with HSE06 and twice with dielectric-dependent PBE0, 6 runs (110 atoms): 382 to 676 s each on 16 vCPUs (AMD EPYC, Intel Xeon).", "melt and quench of the insulator on the channel with PET-MAD, 10 runs (284 atoms): 1,337 to 2,484 s each on 16 vCPUs (AMD EPYC).", "r²SCAN relaxation of the stack in our DFT code, 10 runs (380 atoms): 254 to 841 s each on 16 vCPUs (Intel Xeon)."]}